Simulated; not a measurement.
{"formula": "TlNdS2", "space_group": "R-3m", "property": "quasiparticle band gap", "method": {"name": "G₀W₀ from r²SCAN, without phonons or spin–orbit coupling, but for the values that name the coupling", "program": "our DFT code", "known_error": "In our tests on nine simple compounds of Tl, Pb or Bi, G₀W₀ from r²SCAN was 0.3 eV too wide on average with spin–orbit coupling."}, "notes": ["The 4f electrons of Nd are held in the core, so this is the gap between the other bands, and any 4f level inside it is missed. There is no harder PAW file with that core, so every run has the usual one for Nd.", "Spin–orbit coupling on Tl can narrow the gap by tenths of an eV or more where its p or d states form a band edge, above all a degenerate one.", "Excitons absorb light below this gap: by some tens of meV in a covalent semiconductor, by up to several tenths of an eV in an oxide, and by 1 to 4 eV where molecular ions or separate groups, such as NO₂⁻ or VO₄³⁻, hold them.", "Our DFT code gives the quasiparticle levels, and our own scripts extrapolate them in plane waves and k-points and interpolate them onto a denser mesh of k-points.", "Coordinates of k are in the reciprocal axes of the conventional cell.", "The remaining notes are on the crystal's structure and ground state.", "Nd is calculated as trivalent, with its 4f electrons held in the core, so their moment and levels are left out. Its PAW file is pslibrary's, regenerated with an added f projector that was set by agreement with VASP.", "The ground state's values with spin–orbit coupling are our DFT code's without it, plus the changes that VASP finds in r²SCAN, since our DFT code can't add it with our PAW files that hold 4f electrons in the core."], "structure": {"cell": {"a": 4.145, "c": 22.288}, "sites": [["Tl", "3a", 0, 0, 0], ["Nd", "3b", 0, 0, 0.5], ["S", "6c", 0, 0, 0.2358]], "relaxed_in": "r²SCAN+rVV10", "starting_structure": "a calculated one from the Materials Project"}, "values": {"band_gap_eV": 2.74, "gap_type": "indirect", "valence_top_at": "zone-boundary point k = (0, 0, 1.5)", "conduction_bottom_at": "zone-boundary point k = (0, 0.5, 1)", "least_direct_gap_eV": 3.5, "least_direct_gap_at": "zone-boundary point k = (0, 0, 1.5)", "numerical_error_eV": 0.08, "quasiparticle_weight_at_valence_top": 0.77, "quasiparticle_weight_at_conduction_bottom": 0.8, "gap_between_the_same_states_in_r²SCAN_eV": 1.77, "gap_between_the_same_states_with_bare_exchange_eV": 7.7, "band_gap_with_spin_orbit_eV": 2.73, "least_direct_gap_with_spin_orbit_eV": 3.48}, "ground_state": {"method": "r²SCAN+rVV10", "program": "our DFT code", "energy_above_hull_meV_per_atom": 0, "band_gap_eV": 1.74, "band_gap_with_spin_orbit_eV": 1.73, "magnetic_order_without_4f_moments": "none"}, "notes_on_the_results": {"notes": ["G₀W₀ starts from r²SCAN without rVV10, whose gap on this structure is 1.77 eV.", "On 64 k-points, with the screening and the empty bands cut off at 100 eV, G₀W₀'s gap is an unconverged 2.51 eV. Extrapolating the mesh, from 32 and 64 points, changes that by +0.02 eV. Extrapolating the basis, by runs with harder PAW files and cutoffs of up to 400 eV on a coarser mesh, and by a remainder that is fitted to higher cutoffs in small cells, changes it by +0.20 eV. The numerical error is about ±0.08 eV, mostly from carrying the basis's effect from the coarser mesh to the edge states.", "The gap with spin–orbit coupling is G₀W₀'s, less the 0.01 eV that the coupling takes from the gap in VASP's r²SCAN on this structure. That is only an estimate. The least direct gap with it is estimated in the same way. The coupling can't be added in our DFT code, since our PAW files with 4f electrons in the core are only scalar-relativistic."]}, "run_times": {"this_property": ["Our DFT code, G₀W₀@r²SCAN quasiparticle energies with their ground state, 6 runs (4 atoms): from 8 s (4 k-points, 269 bands, 100 eV screening cutoff) to 70 s (4 k-points, 2,030 bands, 400 eV screening cutoff) on 4 vCPUs (Intel Xeon), summing to 2.4 min.", "Our DFT code, r²SCAN+rVV10 single point with band energies (4 atoms, 100 k-points, bands at 10 k-points): 8 s on 4 vCPUs (Intel Xeon).", "Together these used 10 vCPU-minutes."]}}